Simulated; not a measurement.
{"formula": "MgSnO3", "space_group": "R-3", "property": "Bader charges", "method": {"name": "r²SCAN, with Bader's analysis of the density", "program": "our DFT code", "known_error": "In our tests on over 100 crystals, our DFT code's and VASP's mean charges of an element differed by 0.01 e in the median, and by about 0.3 e at most, in perchlorates, where our DFT code's match a calculation with all the electrons."}, "notes": ["A Bader charge is not an oxidation state: in a salt it's usually smaller, and in an alloy it also counts how the atoms share the space.", "Our own script averages the atoms' charges, and gives any maximum of the density on a bond between two like atoms of a non-metal or metalloid to those atoms.", "The values leave out spin–orbit coupling.", "The remaining notes are on the crystal's structure and ground state.", "The gap in r²SCAN is typically 20 to 30% too narrow, by our tests."], "structure": {"cell": {"a": 5.265, "c": 14.102}, "sites": [["Mg", "6c", 0, 0, 0.1435], ["Sn", "6c", 0, 0, 0.3523], ["O", "18f", 0.0056, 0.3031, 0.2512]], "relaxed_in": "r²SCAN", "starting_structure": "a calculated one from the Materials Project"}, "values": {"mean_charges_e": {"Mg": 1.76, "Sn": 2.53, "O": -1.43}, "mean_basin_volumes_Å3": {"Mg": 4.8, "Sn": 10.1, "O": 13.8}}, "ground_state": {"method": "r²SCAN", "program": "our DFT code", "energy_above_hull_meV_per_atom": 9, "magnetic_order": "none"}, "run_times": {"this_property": ["Our DFT code, r²SCAN single point with Bader charges (10 atoms, 7×7×7 k-mesh): 9 s on 4 vCPUs (AMD EPYC)."]}}